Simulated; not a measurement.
{"formula": "Ba3Sr5MnTi7O24", "space_group": "Cm", "property": "effective masses", "method": {"name": "r²SCAN+U without spin–orbit coupling or phonons, as the bare bands' conductivity masses, averaged over each edge's carriers at 300 K", "program": "The DFT code and BoltzTraP2 26.3.1"}, "notes": ["A carrier's mass is the harmonic mean over directions.", "The distance to the next band is the least at one k-point, among the states within 0.1 eV of the edge.", "The moments are held in their order, which a real crystal may have lost at 300 K. Another order, even of nearly the same energy, can halve or double a heavy mass.", "The calculated cell is nearly 8 copies of a smaller one. That folds the bands, so the next band can be the same one, brought from another wavevector.", "These masses can depend strongly on the U, and with the same U two codes differed by a quarter in one of our tests. Real carriers in such a crystal may hop as small polarons, which are left out.", "The remaining notes are on the crystal's structure and ground state.", "In our tests on oxides, the gap in r²SCAN with a U missed measured ones by 0.5 eV on average, and was about as often too wide as too narrow.", "r²SCAN+U can choose the wrong magnetic order, or give one to a crystal that really has none."], "caution": "Some of these results are doubtful; see the notes after them.", "values": {"electron_mass_mₑ": 3.1, "electron_masses_by_direction_mₑ": {"at 4° from a": 2.2, "along b": 2.6, "at 4° from the normal to the ab plane": 7.3}, "electron_density_of_states_mass_mₑ": 4.7, "effective_density_of_conduction_states_at_300_K_per_cm3": 2.5e+20, "distance_to_the_next_conduction_band_of_its_spin_eV": 0.01, "hole_mass_mₑ": 2.0, "hole_masses_by_direction_mₑ": {"along b": 1.7, "along a": 1.7, "along c": 3.2}, "hole_density_of_states_mass_mₑ": 4.1, "effective_density_of_valence_states_at_300_K_per_cm3": 2.1e+20, "distance_to_the_next_valence_band_of_its_spin_eV": 0.01}, "structure": {"cell": {"a": 11.121, "b": 11.115, "c": 7.882, "beta": 89.94}, "sites": [["Ba", "2a", 0, 0, 0], ["Ba", "4b", 0.2473, 0.2482, -0.0009], ["Sr", "2a", -0.002, 0, 0.494], ["Sr", "2a", 0.4966, 0, 0.4961], ["Sr", "2a", 0.4945, 0, -0.0036], ["Sr", "4b", 0.2463, 0.2493, 0.4949], ["Mn", "2a", 0.2479, 0, 0.25], ["Ti", "2a", 0.2472, 0, 0.7369], ["Ti", "2a", 0.7447, 0, 0.2476], ["Ti", "2a", 0.7446, 0, 0.7409], ["Ti", "4b", 0.4951, 0.2476, 0.2487], ["Ti", "4b", 0.4957, 0.2492, 0.7409], ["O", "2a", 0.2513, 0, 0.4978], ["O", "2a", 0.253, 0, 0.0093], ["O", "2a", 0.7459, 0, 1.0043], ["O", "2a", 0.7492, 0, 0.5019], ["O", "4b", 0.1232, 0.3761, 0.2581], ["O", "4b", 0.1234, 0.3764, 0.7464], ["O", "4b", 0.1257, 0.125, 0.7431], ["O", "4b", 0.1275, 0.1226, 0.2593], ["O", "4b", 0.3745, 0.3738, 0.2587], ["O", "4b", 0.3748, 0.3739, 0.7448], ["O", "4b", 0.3744, 0.122, 0.2568], ["O", "4b", 0.376, 0.123, 0.7463], ["O", "4b", 0.4991, 0.2461, 1.0038], ["O", "4b", 0.4997, 0.2484, 0.5011]], "relaxed_in": "r²SCAN+U (U = 1.7 eV on Mn and 1.4 eV on Ti)", "starting_structure": "a calculated one from the Materials Project"}, "ground_state": {"method": "r²SCAN+U", "program": "dft", "energy_above_hull_meV_per_atom": 14, "magnetic_order": "antiferromagnetic"}, "notes_on_the_results": {"on_the_method": {"known_error": "We have no test on magnets or on bands as narrow as its electrons', whose masses depend strongly on the functional and the U, and whose real carriers often hop as small polarons."}}, "run_times": {"this_property": ["r²SCAN+U single point with band energies, 12 runs (80 atoms, 48 k-points, spin-polarised): from 2.6 min (bands at 1 k-point) to 13 min (bands at 104 k-points) on 16 vCPUs (AMD EPYC), summing to 1.9 h.", "BoltzTraP2, band interpolation and Boltzmann transport (80 atoms, 34 bands, 536 irreducible k-points): 15 s on 4 vCPUs (AMD EPYC).", "Together these used 30 vCPU-hours."]}}